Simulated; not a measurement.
{"formula": "La3BiO4Cl4", "space_group": "Amm2", "property": "spin–orbit splittings at the band edges", "method": {"name": "r²SCAN with spin–orbit coupling", "program": "dft", "known_error": "In our tests on 11 semiconductors with no atom heavier than tellurium, r²SCAN's split-off energies were typically 5% under the measured ones (in Carrier and Wei, arXiv:cond-mat/0403409), while its gaps are usually too narrow, and its spin splittings have had only one test against measurement (Sakano et al., arXiv:1205.3005)."}, "notes": ["The bands, and so the gap, were made self-consistent with spin–orbit coupling, with no atom moved.", "Coordinates of k are in the reciprocal axes of the conventional cell.", "The remaining notes are on the crystal's structure and ground state.", "With spin–orbit coupling a gap in r²SCAN is usually too narrow, so it needn't be nearer the real one than the gap without."], "caution": "The crystal's structure or ground state is in some doubt; see the notes after the results.", "values": {"r²SCAN_gap_without_the_coupling_eV": 4.34, "r²SCAN_gap_with_the_coupling_eV": 3.72, "valence_top_at": "near k = (0.02, 0, 1)", "conduction_bottom_at": "near k = (0.13, 0.5, 0.5)", "valence_spin_splitting_meV": 7, "valence_spin_splitting_coefficient_α_eV_Å": 0.11, "conduction_spin_splitting_meV": 450, "conduction_spin_splitting_coefficient_α_eV_Å": 1.2}, "structure": {"cell": {"a": 4.069, "b": 8.121, "c": 14.176}, "sites": [["La", "2a", 0, 0, 0], ["La", "4e", 0.5, 0.247, 0.1807], ["Bi", "2a", 0, 0, 0.5146], ["O", "2b", 0.5, 0, 0.09], ["O", "2b", 0.5, 0, 0.5901], ["O", "4d", 0, 0.2411, 0.591], ["Cl", "2a", 0, 0, 0.2673], ["Cl", "2a", 0, 0, 0.7707], ["Cl", "4e", 0.5, 0.2394, 0.9048]], "relaxed_in": "r²SCAN", "starting_structure": "a calculated one, made by putting other elements into a structure from the Materials Project or the Crystallography Open Database and relaxing it with the learned potential PET-OMat"}, "ground_state": {"method": "r²SCAN", "program": "dft", "energy_above_hull_meV_per_atom": 6, "magnetic_order": "none"}, "notes_on_the_results": {"notes": ["Without the coupling, the conduction edge at the zone-boundary point k = (0, 0.5, 0.5) has three levels within 664 meV. With it, the second pair of levels there lies 920 meV higher than the first, and the third 1.15 eV higher. The closest fit to one threefold level has a split-off energy of 913 meV. That doesn't count as a value, since levels so far apart may be unrelated, and fit by chance.", "Without the coupling, the valence edge isn't a threefold level that lies clear of the other bands, so it gets no split-off energy.", "Spins at the valence edge: the band's two branches lie 6.8 meV apart. The edge lies 0.032 Å⁻¹ from the zone-boundary point k = (0, 0, 1), where time reversal makes them meet, and under 1 meV higher than the band there. Near that point they part by 2αk, with a linear coefficient α of 0.11 eV Å along [1 0 0], 0.07 along [0 1 0], and next to nothing at right angles to both. The spins circle round the point at right angles to k, in Rashba's pattern. Their component along any one axis makes up at most 70% of their squared length, with each direction of k weighted by its splitting squared. Rashba's pattern makes up 96% of the spins' squared length, with the same weights.", "Spins at the conduction edge: the band's two branches lie 455 meV apart. The edge lies 0.195 Å⁻¹ from the zone-boundary point k = (0, 0.5, 0.5), where time reversal makes them meet, and 125 meV lower than the band there. Near that point they part by 2αk, with a linear coefficient α of 1.21 eV Å along [1 0 0], 0.25 roughly along [0 2 −3], and next to nothing at right angles to both. The spins keep mostly to one axis, roughly along [0 1 0]. Their component along it makes up 94% of their squared length, with each direction of k weighted by its splitting squared. Rashba's pattern makes up 36% of the spins' squared length, with the same weights.", "The remaining notes are on the crystal's structure and ground state.", "The crystal lies 6 meV per atom above another structure of this formula, one from our own calculations in space group P-1.", "Without spin–orbit coupling, a wide gap in r²SCAN of an oxide of Bi is typically within about 10% of the measured edge of absorption."]}, "run_times": {"this_property": ["r²SCAN+SOC single point with band energies (12 atoms, 54 k-points, with a search for the band edges over many further k-points): 48 s on 16 vCPUs (AMD EPYC)."]}}